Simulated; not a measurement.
{"formula": "CaVF6", "space_group": "P-1", "property": "electric field gradients and quadrupole couplings", "method": {"name": "r²SCAN+U (U = 1 eV on V)", "program": "dft", "known_error": "In our tests on 74 crystals, none a known magnet or with a U, 83 quadrupole couplings lay typically 10% from the measured ones, but small ones can be far off, and in four salts with nearly degenerate d orbitals Fe's Mössbauer splittings were mostly 1.6 to 3 times too large."}, "notes": ["The gradients are for atoms at rest. Vzz is the tensor's principal value of largest size. A coupling is the size of eQVzz/h, for the isotope's tabulated quadrupole moment Q (Stone, IAEA, INDC(NDS)-0833, 2021). A site's number counts its element's sites in the structure's order.", "The gradients are those of the magnetic state, whose order, uneven filling of the orbitals or slight distortion can give a site a gradient or an asymmetry that the structure's symmetry forbids. Where it makes a site's atoms differ, the largest is given. An NQR line leaves out the hyperfine field of that order, which would split it.", "The remaining notes are on the crystal's structure and ground state.", "The crystal's structure is within 0.1 Å of space group R-3.", "In our tests on five chlorides and bromides, the gap in r²SCAN with a U was up to 1.5 eV too narrow. We have tested no fluoride, whose gap may be several eV too narrow.", "r²SCAN+U can choose the wrong magnetic order, or give one to a crystal that really has none.", "A U can give moments to a compound with one d electron that really has none, as it does the metal SrVO₃, and VO₂, whose ions really pair.", "With a U, an order of the d orbitals can distort a crystal far more than it really does."], "caution": "The crystal's structure or ground state is in some doubt; see the notes after the results.", "values": {"sites": {"Ca": {"Vzz_1e21_V_per_m2": -0.93, "asymmetry": 0.24, "isotope": "43Ca", "quadrupole_coupling_size_MHz": 0.92, "highest_NQR_line_MHz": 0.196}, "V": {"Vzz_1e21_V_per_m2": 11.4, "asymmetry": 0.09, "Vzz_axis": "at 43° to its shortest bond (to F)", "isotope": "51V", "quadrupole_coupling_size_MHz": 14.3, "highest_NQR_line_MHz": 3.06}, "F1": {"Vzz_1e21_V_per_m2": 8.34, "asymmetry": 0.43}, "F2": {"Vzz_1e21_V_per_m2": 7.88, "asymmetry": 0.31}, "F3": {"Vzz_1e21_V_per_m2": 7.85, "asymmetry": 0.25}}}, "structure": {"cell": {"a": 5.362, "b": 5.362, "c": 5.699, "alpha": 62.45, "beta": 62.12, "gamma": 60.53}, "sites": [["Ca", "1a", 0, 0, 0], ["V", "1h", 0.5, 0.5, 0.5], ["F", "2i", 0.1621, 0.7211, 0.7267], ["F", "2i", 0.2832, 0.6158, 0.2721], ["F", "2i", 0.3909, 0.167, 0.7203]], "relaxed_in": "r²SCAN+U (U = 1 eV on V)", "starting_structure": "a calculated one from the Open Quantum Materials Database"}, "ground_state": {"method": "r²SCAN+U", "program": "dft", "energy_above_hull_meV_per_atom": 0, "magnetic_order": "ferromagnetic", "kind_of_order_is_decided_in_this_method": false}, "notes_on_the_results": {"notes": ["By Löwdin's projections, V's d orbitals hold 2.89 electrons, and dxy + dx²−y² − (dxz + dyz)/2 − dz² is +0.68, with z along the axis of Vzz. These counts move charge from anions to cations, so they compare only between sites with like neighbours, and to about 0.03 electron. A positive imbalance makes Vzz more positive, but uneven p orbitals, which aren't counted, often outweigh it.", "The remaining notes are on the crystal's structure and ground state.", "The crystal's relaxation moved far from the starting structure.", "The crystal's relaxation began in space group Fm-3m with 8 atoms in the primitive cell, and didn't keep that symmetry.", "The magnetic order is undecided, since the lowest states are too close to rank with confidence.", "The gap depends on the order: in r²SCAN+U and on the same k-points, another state, with opposed spins and no net moment, has a gap that is 0.07 eV wider.", "The electrons with a U may settle in several states, and this is the lowest that a search found in this cell."]}, "run_times": {"this_property": ["r²SCAN+U single point with electric field gradients (8 atoms, 392 k-points, spin-polarised): 75 s on 16 vCPUs (AMD EPYC).", "r²SCAN+U single point (8 atoms, 392 k-points, spin-polarised): 28 s on 16 vCPUs (AMD EPYC).", "Together these used 27 vCPU-minutes."]}}